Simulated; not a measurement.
{"formula": "In2CrVO6", "space_group": "R3", "property": "relaxed structure and formation energy", "method": {"name": "r²SCAN+U (U = 1 eV on Cr and 1 eV on V)", "program": "dft", "known_error": "On oxides and halides with a U in our tests, it missed measured formation enthalpies by 0.03 eV per atom and volumes by 1% on average. Its competing phases and elements may have used any of our builds. Put on one zero, their energies agreed within 0.13 meV per atom in nine of ten, but about one magnetic run in fifty ended in another state."}, "notes": ["A learned potential took the relaxation's first steps, and DFT finished it. No distortion of lower symmetry was looked for, except any that an order of spins or orbitals brings, so the crystal may be unstable against one.", "The hull is built from a list of measured and predicted phases of these elements, in the same method. Most of those were relaxed by a learned potential and then loosely by DFT, which in a few left the potential's cell as it was.", "The energies of the metals with a U, and of O₂, F₂ and Cl₂, each have a shift that is fitted to measured formation enthalpies.", "A label such as In1 counts that element's sites, in the structure's order.", "The formation energy is relative to tetragonal In, Cr's fitted energy, V's fitted energy and O₂'s fitted energy.", "Our list of phases has no other structure of this formula, so none was compared.", "In our tests on oxides, the gap in r²SCAN with a U missed measured ones by 0.5 eV on average, and was about as often too wide as too narrow.", "r²SCAN+U can choose the wrong magnetic order, or give one to a crystal that really has none."], "caution": "Some of these results are doubtful; see the notes after them.", "structure": {"cell": {"a": 5.28, "c": 13.884}, "sites": [["In", "3a", 0, 0, 0], ["In", "3a", 0, 0, 0.499], ["Cr", "3a", 0, 0, 0.7122], ["V", "3a", 0, 0, 0.2145], ["O", "9b", 0.0534, 0.7042, 0.7842], ["O", "9b", 0.0547, 0.3533, 0.2852]], "relaxed_in": "r²SCAN+U (U = 1 eV on Cr and 1 eV on V)", "before_relaxation": {"source": "a calculated one from the Alexandria database", "space_group": "R3", "cell": {"a": 5.356, "c": 14.145}, "sites": [["In", "3a", 0, 0, 0], ["In", "3a", 0, 0, 0.4991], ["Cr", "3a", 0, 0, 0.7115], ["V", "3a", 0, 0, 0.2135], ["O", "9b", 0.0527, 0.7022, 0.7835], ["O", "9b", 0.0537, 0.354, 0.2845]]}}, "values": {"formation_energy_eV_per_atom": -2.147, "energy_above_hull_meV_per_atom": 46, "band_gap_eV": 1.39, "gap_is_direct": false, "least_direct_gap_eV": 1.5, "density_g_per_cm3": 6.37, "volume_Å3_per_atom": 11.17, "magnetic_order": "ferromagnetic", "kind_of_order_is_decided_in_this_method": false, "net_moment_μB_per_formula_unit": 5.0, "dimensions_of_bonding": 3, "is_polar": true, "nearest_neighbours_Å": {"Cr–O": 1.99, "V–O": 2.0, "In–O": 2.11}, "neighbours": {"In1": "6 O (3 at 2.11 and 3 at 2.28 Å) [InO₆ octahedron, angles 74 to 110°]", "In2": "6 O (3 at 2.11 and 3 at 2.28 Å) [InO₆ octahedron, angles 73 to 110°]", "Cr": "6 O (3 at 1.99 and 3 at 2.04 Å) [CrO₆ octahedron, angles 84 to 97°]", "V": "6 O (3 at 2.00 and 3 at 2.08 Å) [VO₆ octahedron, angles 83 to 98°]", "O1": "1 Cr at 1.99 Å, 1 V at 2.08 Å and 2 In at 2.11 and 2.28 Å", "O2": "1 V at 2.00 Å, 1 Cr at 2.04 Å and 2 In at 2.11 and 2.28 Å"}, "shortest_distances_of_other_pairs_Å": {"In–Cr": 2.96, "In–V": 2.98, "Cr–V": 3.81, "In–In": 3.82}, "lowest_mixture_of_other_formulas": [{"formula": "In2O3", "space_group": "Ia-3", "share_of_atoms": 0.5, "formation_energy_eV_per_atom": -1.94, "structure_is_from": "the Materials Project"}, {"formula": "Cr2O3", "space_group": "R-3c", "share_of_atoms": 0.25, "formation_energy_eV_per_atom": -2.375, "structure_is_from": "the Materials Project"}, {"formula": "V2O3", "space_group": "C2/c", "share_of_atoms": 0.25, "formation_energy_eV_per_atom": -2.517, "structure_is_from": "the Materials Project"}], "energy_above_that_mixture_meV_per_atom": 46}, "notes_on_the_results": {"notes": ["Through its 6 O, In1 shares a face with 1 V, edges with 3 Cr, and corners with 6 In (In–O–In 121 to 122°) and 3 V. Through its 6 O, In2 shares a face with 1 Cr, edges with 3 V, and corners with 6 In (In–O–In 121 to 122°) and 3 Cr. Through its 6 O, Cr shares a face with 1 In, edges with 3 In, and corners with 3 In and 6 V. Through its 6 O, V shares a face with 1 In, edges with 3 In, and corners with 3 In and 6 Cr.", "The magnetic order is undecided, since the lowest states are too close to rank with confidence.", "The gap depends on the order: in r²SCAN+U and on the same k-points, another state, with opposed spins and no net moment, has a gap that is 0.05 eV wider.", "Occupations of the d shells' natural orbitals, out of 1 for each spin, with U = 1 eV on Cr and 1 eV on V: Cr, majority 0.98 × 3, 0.31 × 2 and minority 0.23 × 2, 0.08 × 3; V, majority 0.98 × 2, 0.25 × 2, 0.13 and minority 0.21 × 2, 0.09, 0.07 × 2.", "The electrons with a U may settle in several states, and this is the lowest that a search found in this cell.", "The band gap is indirect, from a point near k = (0.38, 0, 1.29) to Γ. Both edges of the gap belong to the majority spin. The least direct gap within one spin lies at a point near k = (0, 0, 1.26). Here k is in the reciprocal axes of the conventional cell."]}, "run_times": {"relaxation_and_ground_state": ["The learned potential PET-OMat, first guess at the structure, which DFT may not use (10 atoms): 12 s on 4 vCPUs (AMD EPYC).", "r²SCAN+U single point, 12 runs: from 8 s (10 atoms, 98 k-points, light settings) to 27 s (10 atoms, 7×7×7 k-mesh, spin-polarised) on 4 vCPUs (AMD EPYC), summing to 2.5 min.", "r²SCAN+U single point, 7 runs (spin-polarised): from 13 s (20 atoms, 54 k-points, light settings) to 36 s (40 atoms, 32 k-points, light settings) on 16 vCPUs (AMD EPYC), summing to 2.4 min.", "r²SCAN+U search for the lowest filling of the orbitals, 2 runs (10 atoms, 3×3×3 k-mesh, spin-polarised, light settings): 9 to 33 s each on 4 vCPUs (AMD EPYC).", "r²SCAN+U relaxation (10 atoms, 98 k-points, spin-polarised, 5 steps): 13 s on 16 vCPUs (AMD EPYC).", "r²SCAN+U single point with band energies, 2 runs (10 atoms, 392 k-points, spin-polarised): 15 s (bands at 25 k-points) and 22 s (bands at 92 k-points) on 16 vCPUs (AMD EPYC).", "Together these used 65 vCPU-minutes."]}}